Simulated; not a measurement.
{"formula": "HfZr2Ni4Si4", "space_group": "Immm", "property": "relaxed structure and formation energy", "method": {"name": "r²SCAN", "program": "dft", "known_error": "On alloys and other crystals with few anions or none in our tests, it missed measured formation enthalpies by 0.05 eV per atom and volumes by 1.5% on average. Its competing phases and elements may have used any of our builds. Put on one zero, their energies agreed within 0.13 meV per atom in nine of ten, but about one magnetic run in fifty ended in another state."}, "notes": ["A learned potential took the relaxation's first steps, and DFT finished it. No distortion of lower symmetry was looked for, except any that an order of spins or orbitals brings, so the crystal may be unstable against one.", "The values with spin–orbit coupling rest on a further run, with no atom moved. All the others leave it out.", "The hull is built from a list of measured and predicted phases of these elements, in the same method. Most of those were relaxed by a learned potential and then loosely by DFT, which in a few left the potential's cell as it was.", "In our tests the cohesive energies of 22 transition metals missed by 0.4 eV per atom on average, and a compound carries its elements' errors in proportion.", "The states at the Fermi level are averaged over about 0.1 eV.", "A label such as Si1 counts that element's sites, in the structure's order.", "Our list of phases has no other structure of this formula, so none was compared."], "values": {"formation_energy_eV_per_atom": -0.884, "energy_above_hull_meV_per_atom": 23, "cohesive_energy_eV_per_atom": 5.89, "band_gap_eV": 0.0, "states_at_fermi_level_per_eV_per_atom": 0.24, "unenhanced_sommerfeld_coefficient_mJ_per_K2_per_mol_of_atoms": 0.57, "density_g_per_cm3": 7.6, "volume_Å3_per_atom": 14.06, "magnetic_order": "none", "formation_energy_with_spin_orbit_eV_per_atom": -0.883, "band_gap_with_spin_orbit_eV": 0.0, "states_at_fermi_level_with_spin_orbit_per_eV_per_atom": 0.24, "dimensions_of_bonding": 3, "is_polar": false, "nearest_neighbours_Å": {"Ni–Si": 2.33, "Hf–Si": 2.7, "Zr–Ni": 2.79}, "neighbours": {"Hf": "6 Si (2 at 2.70 and 4 at 2.73 Å), 8 Ni at 3.21 Å and 4 Zr at 3.55 Å", "Zr": "6 Ni at 2.79 Å, 6 Si (2 at 2.79 and 4 at 2.80 Å), 1 Zr at 3.20 Å and 2 Hf at 3.55 Å [2 more Si at 3.36 Å]", "Ni": "4 Si (1 at 2.33, 2 at 2.35 and 1 at 2.37 Å), 3 Ni (1 at 2.52 and 2 at 2.76 Å), 3 Zr at 2.79 Å and 2 Hf at 3.21 Å", "Si1": "2 Ni at 2.33 Å, 1 Si at 2.48 Å, 2 Hf at 2.73 Å and 4 Zr at 2.80 Å", "Si2": "6 Ni (4 at 2.35 and 2 at 2.37 Å), 1 Hf at 2.70 Å and 2 Zr at 2.79 Å"}, "shortest_distances_of_other_pairs_Å": {"Hf–Hf": 3.85}, "lowest_mixture_of_other_formulas": [{"formula": "Zr3Ni4Si4", "space_group": "Immm", "share_of_atoms": 0.5, "formation_energy_eV_per_atom": -0.913, "structure_is_from": "Alexandria"}, {"formula": "Hf2ZrNi4Si4", "space_group": "Immm", "share_of_atoms": 0.5, "formation_energy_eV_per_atom": -0.902, "structure_is_from": "OQMD"}], "energy_above_that_mixture_meV_per_atom": 23}, "structure": {"cell": {"a": 3.853, "b": 6.34, "c": 12.659}, "sites": [["Hf", "2a", 0, 0, 0], ["Zr", "4j", 0.5, 0, 0.3734], ["Ni", "8l", 0, 0.3015, 0.3237], ["Si", "4h", 0, 0.1958, 0.5], ["Si", "4i", 0, 0, 0.2135]], "relaxed_in": "r²SCAN", "before_relaxation": {"source": "a calculated one from the Open Quantum Materials Database", "space_group": "Immm", "cell": {"a": 3.866, "b": 6.375, "c": 12.732}, "sites": [["Hf", "2a", 0, 0, 0], ["Zr", "4j", 0.5, 0, 0.374], ["Ni", "8l", 0, 0.3018, 0.3245], ["Si", "4h", 0, 0.1959, 0.5], ["Si", "4i", 0, 0, 0.2137]]}}, "notes_on_the_results": {"notes": ["The formation energy is relative to hcp Hf, ω-Zr (lower in r²SCAN than its usual form), ferromagnetic fcc Ni and diamond Si.", "No lower state came from starting with parallel spins.", "It has no gap, as the valence and conduction bands overlap, by at least 0.43 eV.", "With spin–orbit coupling it has no gap, as the valence and conduction bands overlap by at least 0.41 eV. Without it there is none, as they overlap by at least 0.43 eV. The two overlaps come from different k-points, so a change in them needn't all be the coupling's."]}, "run_times": {"relaxation_and_ground_state": ["The learned potential PET-OMat, first guess at the structure, which DFT may not use (11 atoms): 9 s on 4 vCPUs (AMD EPYC).", "r²SCAN single point, 5 runs (11 atoms): from 12 s (192 k-points, light settings) to 27 s (648 k-points) on 4 vCPUs (AMD EPYC), summing to 93 s.", "r²SCAN relaxation (11 atoms, 240 k-points, 6 steps): 7 s on 16 vCPUs (AMD EPYC).", "r²SCAN single point with band energies, 2 runs (11 atoms, 288 k-points): 12 s (bands at 249 k-points) and 32 s (bands at 768 k-points) on 16 vCPUs (AMD EPYC).", "r²SCAN single point with band energies, 2 runs (11 atoms, 288 k-points): 18 s (bands at 15 k-points) and 24 s (bands at 61 k-points) on 4 vCPUs (AMD EPYC).", "r²SCAN single point with density of states (11 atoms, 135 k-points, 1,080-point k-mesh for the density of states): 11 s on 16 vCPUs (AMD EPYC).", "r²SCAN+SOC single point with density of states (11 atoms, 135 k-points, 1,080-point k-mesh for the density of states): 33 s on 16 vCPUs (AMD EPYC).", "r²SCAN+SOC single point with band energies (11 atoms, 135 k-points, bands at 13 k-points): 15 s on 16 vCPUs (AMD EPYC).", "Together these used 39 vCPU-minutes."]}}